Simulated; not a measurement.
{"formula": "ScRuSb2", "space_group": "P4/nmm", "property": "Mössbauer parameters", "of": {"nucleus": "121Sb"}, "method": {"name": "r²SCAN", "program": "dft", "known_error": "In our tests its isomer shifts missed 16 measured ones by 0.5 mm/s on average, and its quadrupole couplings missed 83 measured ones of various elements, three of them Sb's, by 10% in the median."}, "notes": ["The parameters are for atoms at rest. Velocities are for the γ ray of 37.13 keV. The coupling is eQVzz, for the ground level's tabulated quadrupole moment Q of −543 mb (Stone, IAEA, INDC(NDS)-0833, 2021). A site's number counts its element's sites in the structure's order.", "The isomer shift is against InSb, from the density at the nucleus by a straight line that is fitted to the measured shifts of 16 sites. In our tests that line put InSb itself at +0.47 mm/s, and not at zero. How well it ranks similar crystals hasn't been tested.", "Spin–orbit coupling is left out, which can move the gradients at and beside Sb. In our tests it moved some heavy elements' by next to nothing, and Bi's in Bi₂Se₃ by over half."], "caution": "Some of these results are doubtful; see the notes after them.", "values": {"sites": {"Sb1": {"isomer_shift_mm_per_s": -1.68, "quadrupole_coupling_mm_per_s": 11.09, "Vzz_1e21_V_per_m2": -25.3, "asymmetry": 0, "Vzz_axis": "along c"}, "Sb2": {"isomer_shift_mm_per_s": 1.16, "quadrupole_coupling_mm_per_s": 0.2, "Vzz_1e21_V_per_m2": -0.46, "asymmetry": 0, "Vzz_axis": "along c"}}, "mean_isomer_shift_mm_per_s": -0.26}, "structure": {"origin_choice": 2, "cell": {"a": 4.324, "c": 9.025}, "sites": [["Sc", "2c", 0.25, 0.25, 0.2369], ["Ru", "2a", 0.75, 0.25, 0], ["Sb", "2b", 0.75, 0.25, 0.5], ["Sb", "2c", 0.25, 0.25, 0.8378]], "relaxed_in": "r²SCAN", "starting_structure": "a calculated one from the Alexandria database"}, "ground_state": {"method": "r²SCAN", "program": "dft", "energy_above_hull_meV_per_atom": 122, "magnetic_order": "none"}, "notes_on_the_results": {"notes": ["At Sb2, a coarser mesh of k-points changes the quadrupole coupling by 0.05 mm/s.", "By Löwdin's projections, Sb1's valence shell holds 1.74 s and 3.45 p electrons, of which the p orbital along the axis of Vzz holds 1.36 electrons, and the two across it 1.05 each on average; Sb2's valence shell holds 1.57 s and 3.47 p electrons, of which the p orbital along the axis of Vzz holds 1.15 electrons, and the two across it 1.16 each on average. These counts move charge from anions to cations, so they compare only between sites with like neighbours, and to about 0.03 electron. In our tests such counts followed large changes of a gradient, but not always those of about 10%. In a few test crystals an s electron was worth about −19 mm/s of shift, and a p electron +1."]}, "run_times": {"this_property": ["r²SCAN single point with electric field gradients (8 atoms, 2,352 k-points): 13 s on 16 vCPUs (Intel Xeon).", "r²SCAN single point with electric field gradients (8 atoms, 1,152 k-points): 57 s on 4 vCPUs (Intel Xeon).", "r²SCAN single point (8 atoms, 512 k-points): 30 s on 4 vCPUs (Intel Xeon).", "Together these used 9.3 vCPU-minutes."]}}